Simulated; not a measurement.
{"formula": "Li5La5Si4N12", "space_group": "P-4b2", "property": "point defect", "of": {"defect": "interstitial H"}, "method": {"name": "r²SCAN supercell at one k-point, searched from several starting structures in PBEsol, corrected for its size, and set against HSE06's band edges", "program": "VASP 6.6.1, with our DFT code for the band edges and the permittivity, and pydefect 0.10.1 for the correction", "known_error": "Hydrogen's levels were 0.07 eV from measured ones on average in eight semiconductors, though in wide gaps it came out deep where a shallow state is also seen; formation energies were 0.5 eV off for Schottky and Frenkel pairs, nearly all in halides, and a like calculation of neutral oxygen vacancies was 0.8 eV off."}, "notes": ["Charges from +1 to −1 were calculated, in a supercell of 104 atoms whose images lie 11.2 Å apart. There, at one mean-value k-point, away from Γ, VASP relaxed eleven defect structures with PBEsol, and then, with r²SCAN, the best at each charge that the defect held. A relaxation stops, often at its first step in the second functional, once it is predicted to gain under 4 meV more in the first or 8 meV in the second, and that gain is counted. One that runs out of steps may have up to 50 meV left. The size correction (after Kumagai and Oba) uses a static permittivity of 17.3 to 18.5 by axis.", "Only its likeliest places were calculated, so a lower one may have been missed. Only the nearest neighbours are listed, so longer bonds may be left out. HSE06 often makes so wide a gap too narrow, by a few tenths of an eV or, in the widest, by over 2 eV, so levels may lie further from one edge or both than is given, and one just inside the true gap may be missed. The edges' error also passes into the formation energies of charged states, and of those with a shallow or localised carrier.", "The remaining notes are on the crystal's structure and ground state.", "The gap in r²SCAN is typically 20 to 30% too narrow, by our tests."], "caution": "Some of these results are doubtful; see the notes after them.", "structure": {"cell": {"a": 11.043, "c": 5.586}, "sites": [["Li", "2c", 0, 0.5, 0], ["Li", "8i", 0.1153, 0.293, 0.1443], ["La", "2d", 0, 0.5, 0.5], ["La", "8i", 0.1178, 0.8773, 0.2672], ["Si", "8i", 0.1105, 0.7323, 0.7628], ["N", "4g", 0.2128, 0.7128, 0], ["N", "4h", 0.1722, 0.6722, 0.5], ["N", "8i", 0.0301, 0.3325, 0.8051], ["N", "8i", 0.1062, 0.8909, 0.734]], "relaxed_in": "r²SCAN", "starting_structure": "a calculated one from the Materials Project"}, "values": {"host_band_gap_eV": 3.54, "stable_charges": [1, -1], "further_charges_may_be_stable": true, "transition_levels": [{"charges": "+1/-1", "above_valence_band_eV": 2.39, "below_conduction_band_eV": 1.15}], "formation_energy_with_fermi_level_at_valence_band_top_eV": {"+1": -1.18, "-1": 3.6}, "formation_energy_with_fermi_level_in_mid_gap_eV": 0.59, "growth_for_these_energies": {"favours_the_defect": "most", "chemical_potentials_from_elements_at_0_K_eV": {"H": -0.71}, "in_equilibrium_with": ["H₂ gas at 1000 K and 1 bar"]}}, "ground_state": {"method": "r²SCAN", "program": "our DFT code", "energy_above_hull_meV_per_atom": 0, "magnetic_order": "none"}, "notes_on_the_results": {"notes": ["Aligned by the mean electrostatic potential, HSE06's valence-band top lies 0.54 eV below r²SCAN's, and its conduction-band bottom 0.11 eV above r²SCAN's, whose gap is 2.89 eV with the supercell's settings. Unless it is said below, a deep level stays put while those edges move, so its depth changes by that edge's shift.", "The level (+1/−1) is where those two charges cross, but the charge 0 may be stable between them, since the search for a trapped electron found only one that has at most a quarter of its orbital on any one atom, and whose depth this method can't give. Such a carrier can still be a small polaron that one atom shares with its neighbours. By r²SCAN or r²SCAN+rVV10, with the self-interaction taken out, most that we examined had over two thirds of their orbital on seven atoms. The charge of −1 may not be stable at all, since the state at a charge of 0 may lie lower.", "At a charge of +1, it has 1 N at 1.04 Å. At a charge of −1, it has 1 Li at 1.72 Å and 3 La at 2.36 to 2.58 Å.", "Much of the conduction-band bottom lies on La, whose 4f levels r²SCAN misplaces, so the defect's levels are less sure than usual.", "These further numbers aren't settled. A state at a charge of 0 isn't counted, since a carrier might trap itself more deeply. If it is counted, then by r²SCAN's own states, at +1, 0 and −1, the metastable (+1/0) lies 0.00 eV below the conduction-band bottom. At a charge of 0 the search for a trapped electron found one that is bound by 0.41 eV, but only 17% of it lies on its leading atom. The distortion that traps the electron costs 0.73 eV, so that its light would peak at 2.40 eV.", "H₂ is taken as no richer than at 1000 K and 1 bar, and all else is at 0 K. With the Fermi level less than 1.18 eV above the valence-band top its energy is below zero, so it would form until it had pushed the Fermi level back."]}, "run_times": {"this_property": ["Our DFT code, r²SCAN single point (52 atoms, 12 k-points): 20 s on 4 vCPUs (Intel Xeon).", "Our DFT code, HSE06 single point with band energies (52 atoms, 12 k-points, bands at 2 k-points): 3.7 min on 32 vCPUs (Intel Xeon).", "Our DFT code, r²SCAN single point with band energies (52 atoms, 32 k-points, bands at 4 k-points): 20 s on 16 vCPUs (Intel Xeon).", "Our DFT code, r²SCAN DFPT Γ-point phonons, permittivity and Born charges with their ground state (52 atoms, 24 k-points, further k-points of its own for the field's response): 1.8 min on 16 vCPUs (AMD EPYC).", "pydefect, finite-size charge corrections, 14 runs: 2 to 4 s each on 4 vCPUs (AMD EPYC), summing to 38 s.", "Its runs, timed or not, include those on the perfect crystal, and any on an element, but not those behind its hull of competing phases."]}}